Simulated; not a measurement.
{"formula": "NiPd3Cu2", "space_group": "Cmmm", "property": "plasma frequency and Fermi velocity", "method": {"name": "r²SCAN", "program": "The DFT code and BoltzTraP2 26.3.1", "known_error": "In our tests on 28 metals, its plasma frequencies missed the measured ones by 13% in the median and were mostly too high, most of all in the magnets Fe and FeSn, at 1.7 and 2.6 times the measured."}, "notes": ["BoltzTraP2 interpolated the bands from 1530 irreducible k-points. The sums over the Fermi surface are at 300 K, without spin–orbit coupling. The plasma frequency is Drude's, unscreened. All electrons are taken to have one mean free path λ, which isn't calculated. Correlations that make electrons heavier are left out.", "These are the figures of the magnetic order that is given, and can change much with that order.", "The remaining notes are on the crystal's structure and ground state.", "r²SCAN can give a metal moments that are too large, or that the real one lacks, and can choose the wrong order."], "caution": "The crystal's structure or ground state is in some doubt; see the notes after the results.", "values": {"plasma_frequency_eV": 4.96, "rms_fermi_velocity_1e5_m_per_s": 5.29, "resistivity_times_mean_free_path_1e-16_ohm_m2": 14.5, "lowest_plasma_frequency_eV": 4.79, "highest_plasma_frequency_eV": 5.16, "resistivity_times_mean_free_path_along_best_axis_1e-16_ohm_m2": 11.9, "resistivity_times_mean_free_path_along_worst_axis_1e-16_ohm_m2": 17.1, "spin_polarisation_of_current_percent": 57}, "structure": {"cell": {"a": 4.238, "b": 12.664, "c": 5.911}, "sites": [["Ni", "4i", 0, 0.1662, 0], ["Pd", "4k", 0, 0, 0.2481], ["Pd", "8n", 0, 0.3324, 0.2481], ["Cu", "2b", 0.5, 0, 0], ["Cu", "2c", 0.5, 0, 0.5], ["Cu", "4j", 0, 0.1665, 0.5]], "relaxed_in": "r²SCAN", "starting_structure": "a calculated one from the Alexandria database"}, "ground_state": {"method": "r²SCAN", "program": "dft", "energy_above_hull_meV_per_atom": 16, "magnetic_order": "ferromagnetic"}, "notes_on_the_results": {"notes": ["The plasma frequency is 5.16 eV along a, 4.92 along c and 4.79 along b, with a root mean square of 4.96.", "The resistivity times λ is 11.9 × 10⁻¹⁶ Ω m² along a, 15.3 along c and 17.1 along b, with a harmonic mean of 14.5.", "The mean plasma frequency is 4.39 eV for the majority spin and 2.31 eV for the minority spin, which add in squares. In these sums the two spins have 0.10 and 0.34 states per eV and atom, with root-mean-square velocities of 9.82 and 2.80 × 10⁵ m/s. With one relaxation time, the current's spin polarisation is 57%, in favour of the majority spin.", "The remaining notes are on the crystal's structure and ground state.", "The crystal's relaxation moved far from the starting structure."]}, "run_times": {"this_property": ["r²SCAN single point with band energies, 12 runs (12 atoms, 640 k-points, spin-polarised): from 40 s (bands at 306 k-points) to 2.1 min (bands at 320 k-points) on 16 vCPUs, summing to 15 min.", "BoltzTraP2, band interpolation and Boltzmann transport, 4 runs (12 atoms, 17 bands): from 20 s (99 irreducible k-points) to 34 s (1,530 irreducible k-points) on 4 vCPUs (Intel Xeon), summing to 1.8 min.", "Together these used 4.2 vCPU-hours."]}}